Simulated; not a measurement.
{"formula": "Yb2RuB6", "space_group": "Pbam", "property": "orbital make-up of the electronic states", "method": {"name": "r²SCAN, with Löwdin's projections of the states", "program": "our DFT code", "known_error": "In our tests on 61 crystals, our DFT code and VASP agreed within 0.05 eV on a centre and 1 point on a share nine times in ten, but another choice of orbitals often changes a share by 10 to 60% of itself, and typically moves a centre by 0.1 eV, or by 0.3 for an early metal's d and 0.7 for a metal's p."}, "notes": ["Our DFT code projects the states on free atoms' orbitals, made orthogonal by Löwdin's method, and our own script averages over energy, so counts and shares are approximate.", "A shell's centre is the mean energy of the middle 80% of its filled states, over all its element's atoms, and its marks are the means around their 10% and 90% points. Its count includes its share of the bonds, so a formally empty shell has one too.", "Energies are from the Fermi level, and states are counted down to −12 eV, or −17 for Yb 5d and B 2p. A shell may have gaps between its marks, so its centre is a mean and needn't be a level. Weight in a distant band can pull a mark far out, and the centre too.", "Densities of states are of both spins, and are converged to about 5%, except beside narrow peaks and in dips. Those at the Fermi level are averaged over about 0.1 eV, so beside a steep edge they take in its tail.", "The rest of the states lies in shells that aren't named, such as most elements' outer s, or in no orbital, as between the atoms. Most metals' empty p shells aren't projected on, so their neighbours' counts and shares take in part of that weight.", "The d shell of Yb is wide enough to take in part of the neighbours' states, so its weight in the filled states and at the Fermi level can be too high.", "These states are calculated without spin–orbit coupling, which would split Yb 4f.", "The remaining notes are on the crystal's structure and ground state.", "r²SCAN binds trivalent Yb too weakly, by about 0.6 eV for each Yb atom beyond its usual error, and divalent YbCl₂ by 0.4, in our tests against measurement. It also puts Yb's filled 4f levels too high, which narrows the gap of a compound of divalent Yb or closes it.", "r²SCAN can give a metal moments that are too large, or that the real one lacks, and can choose the wrong order."], "caution": "The crystal's structure or ground state is in some doubt; see the notes after the results.", "structure": {"cell": {"a": 9.061, "b": 11.434, "c": 3.593}, "sites": [["Yb", "4g", 0.0577, 0.1303, 0], ["Yb", "4g", 0.1774, 0.4148, 0], ["Ru", "4g", 0.1381, 0.6797, 0], ["B", "4h", 0.0185, 0.2881, 0.5], ["B", "4h", 0.0536, 0.567, 0.5], ["B", "4h", 0.0998, 0.9722, 0.5], ["B", "4h", 0.1301, 0.815, 0.5], ["B", "4h", 0.2089, 0.2352, 0.5], ["B", "4h", 0.2509, 0.0812, 0.5]], "relaxed_in": "r²SCAN", "starting_structure": "a calculated one from the Materials Project"}, "values": {"filled_shells": {"Yb 5d": {"electrons_per_atom": 2.0, "centre_eV": -4.5, "lower_mark_eV": -10.3, "upper_mark_eV": -0.9}, "Yb 4f": {"electrons_per_atom": 13.4, "centre_eV": -1.24, "lower_mark_eV": -2.0, "upper_mark_eV": -0.6}, "Ru 4d": {"electrons_per_atom": 7.0, "centre_eV": -2.98, "lower_mark_eV": -6.4, "upper_mark_eV": -1.0}, "B 2p": {"electrons_per_atom": 2.4, "centre_eV": -3.9, "lower_mark_eV": -8.5, "upper_mark_eV": -1.2}}, "states_at_the_fermi_level_per_eV_per_atom": 0.77, "mean_states_per_eV_per_atom_in_ranges_from_the_fermi_level": {"−1.5 to 0 eV": 1.76, "−0.3 to 0 eV": 0.41, "0 to 0.3 eV": 0.54, "0 to 1.5 eV": 0.23}, "shares_at_the_fermi_level_percent": {"Yb 4f": 82, "B 2p": 8, "Yb 5d": 5, "Ru 4d": 5, "the rest": 1}, "states_at_the_fermi_level_per_eV_per_atom_of_its_element": {"Yb 5d": 0.18, "Yb 4f": 2.84, "Ru 4d": 0.34, "B 2p": 0.088}}, "ground_state": {"method": "r²SCAN", "program": "our DFT code", "energy_above_hull_meV_per_atom": 0, "magnetic_order": "antiferromagnetic", "kind_of_order_is_decided_in_this_method": false}, "notes_on_the_results": {"notes": ["Within 1.5 eV of the Fermi level the density of states, per eV and atom and averaged over about 0.1 eV, is highest (3.72) at −1.25 eV. It stays above half of that from −1.68 to −1.02 eV, which reaches beyond those 1.5 eV. Within 1.5 eV of the Fermi level it is lowest (0.072) at +0.45 eV.", "The remaining notes are on the crystal's structure and ground state.", "The magnetic order is undecided, since the lowest states are too close to rank with confidence."]}, "run_times": {"this_property": ["Our DFT code, r²SCAN single point with density of states (72 atoms, 60 k-points, 432-point k-mesh for the density of states, spin-polarised): 15 min on 16 vCPUs (AMD EPYC)."]}}